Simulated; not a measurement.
{"formula": "Ba2Rh", "space_group": "P6_3mc", "property": "plasma frequency and Fermi velocity", "method": {"name": "r²SCAN+rVV10", "program": "The DFT code and BoltzTraP2 26.3.1", "known_error": "In our tests on 28 metals, its plasma frequencies missed the measured ones by 13% in the median and were mostly too high, most of all in the magnets Fe and FeSn, at 1.7 and 2.6 times the measured."}, "notes": ["BoltzTraP2 interpolated the bands from 119 irreducible k-points. The sums over the Fermi surface are at 300 K, without spin–orbit coupling. The plasma frequency is Drude's, unscreened. All electrons are taken to have one mean free path λ, which isn't calculated. Correlations that make electrons heavier are left out.", "These are the figures of the magnetic order that is given, and can change much with that order."], "structure": {"cell": {"a": 4.475, "c": 14.281}, "sites": [["Ba", "2a", 0, 0, 0], ["Ba", "2b", "1/3", "2/3", 0.2241], ["Rh", "2b", "1/3", "2/3", 0.6113]], "relaxed_in": "r²SCAN+rVV10", "starting_structure": "a calculated one from the Open Quantum Materials Database"}, "values": {"plasma_frequency_eV": 2.14, "rms_fermi_velocity_1e5_m_per_s": 3.95, "resistivity_times_mean_free_path_1e-16_ohm_m2": 43.9, "lowest_plasma_frequency_eV": 1.52, "highest_plasma_frequency_eV": 2.39, "resistivity_times_mean_free_path_along_best_axis_1e-16_ohm_m2": 36.2, "resistivity_times_mean_free_path_along_worst_axis_1e-16_ohm_m2": 76.6}, "ground_state": {"method": "r²SCAN+rVV10", "program": "dft", "energy_above_hull_meV_per_atom": null, "magnetic_order": "antiferromagnetic"}, "notes_on_the_results": {"notes": ["The plasma frequency is 2.39 eV in the ab plane and 1.52 along c, with a root mean square of 2.14. On their own k-mesh, these sums have 0.46 states per eV and atom at the Fermi level.", "The resistivity times λ is 36.2 × 10⁻¹⁶ Ω m² in the ab plane and 76.6 along c, with a harmonic mean of 43.9.", "The remaining notes are on the crystal's structure and ground state.", "The spin density's absolute value adds up to 0.56 μB per formula unit, and the moments within atomic spheres, without their signs, to 0.01. Before it's relaxed, this state lies 3.1 meV per atom below the one without spin, and 3.6 on a finer k-mesh. Another pattern of the spins is too close in energy to rank, so the pattern is in doubt, and with it the bands near the Fermi level. DFT often gives a metal weak moments that the real one lacks, so this one's may not be real.", "The energy above the hull has no value, since the competing phases weren't searched for spins that no one atom holds, which could lower them too. The crystal's state without spin lies at least 47 meV per atom above the hull, by our list of measured and predicted phases in the same method, and perhaps much more. Another structure of this formula, one built by analogy in space group Fm-3m, lies 24 meV per atom below the crystal's state without spin."]}, "run_times": {"this_property": ["r²SCAN+rVV10 single point with band energies, 3 runs (6 atoms, 576 k-points, spin-polarised): from 2.2 min (bands at 58 k-points) to 3.4 min (bands at 320 k-points) on 4 vCPUs (Intel Xeon), summing to 8.4 min.", "BoltzTraP2, band interpolation and Boltzmann transport, 2 runs (6 atoms, 4 bands): 3 s (58 irreducible k-points) and 3 s (119 irreducible k-points) on 4 vCPUs (AMD EPYC).", "Together these used 34 vCPU-minutes."]}}